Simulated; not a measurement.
{"formula": "MgV3I8", "space_group": "C2/m", "property": "altermagnetism and spin splitting", "method": {"name": "r²SCAN+U+rVV10 (U = 1 eV on V)", "program": "dft", "known_error": "Its classing of a given order agreed with a second analysis for all 137 antiferromagnets in our tests, so it is as sure as the calculated order and structure."}, "notes": ["These values belong to the calculated collinear order, which may well not be the real one, and another order would have others.", "The values leave out spin–orbit coupling.", "The remaining notes are on the crystal's structure and ground state.", "In our tests on five chlorides and bromides, the gap in r²SCAN with a U was up to 1.5 eV too narrow.", "r²SCAN+U+rVV10 can choose the wrong magnetic order, or give one to a crystal that really has none."], "caution": "The crystal's structure or ground state is in some doubt; see the notes after the results.", "values": {"is_altermagnet": false, "largest_spin_moment_within_a_sphere_μB": 2.7}, "structure": {"cell": {"a": 14.176, "b": 8.215, "c": 8.294, "beta": 124.73}, "sites": [["Mg", "2a", 0, 0, 0], ["V", "2b", 0, 0.5, 0], ["V", "4e", 0.25, 0.25, 0], ["I", "4i", 0.2489, 0, 0.2398], ["I", "4i", 0.2538, 0, 0.7624], ["I", "8j", 0.004, 0.2531, 0.7595]], "relaxed_in": "r²SCAN+U+rVV10 (U = 1 eV on V)", "starting_structure": "a guess, made by putting other elements into another crystal's structure, and relaxing or resizing it with learned potentials"}, "ground_state": {"method": "r²SCAN+U+rVV10", "program": "dft", "energy_above_hull_meV_per_atom": 0, "magnetic_order": "antiferromagnetic", "kind_of_order_is_decided_in_this_method": false}, "notes_on_the_results": {"notes": ["In the calculated order, spins are opposed in half of the V1–V2 pairs at 4.10 Å and in none of the V2–V2 pairs at 4.11 Å. An element's sites are numbered as they come in the structure. The real crystal's pattern can be another.", "It isn't an altermagnet, since a translation takes one spin's atoms to the other's, which makes the two spins' bands the same at every k-point. None of the orders that were searched is one.", "The remaining notes are on the crystal's structure and ground state.", "The crystal's structure is within 0.1 Å of space group R-3m.", "In its magnetic order, a distortion shifts atoms by up to 0.02 Å, which is averaged out in the structure that is given."]}}